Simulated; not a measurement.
{"formula": "Ti3GaN", "space_group": "Pm-3m", "property": "orbital make-up of the electronic states", "method": {"name": "r²SCAN, with Löwdin's projections of the states", "program": "our DFT code", "known_error": "In our tests on 61 crystals, our DFT code and VASP agreed within 0.05 eV on a centre and 1 point on a share nine times in ten, but another choice of orbitals often changes a share by 10 to 60% of itself, and typically moves a centre by 0.1 eV, or by 0.3 for an early metal's d and 0.7 for a metal's p."}, "notes": ["Our DFT code projects the states on free atoms' orbitals, made orthogonal by Löwdin's method, and our own script averages over energy, so counts and shares are approximate.", "A shell's centre is the mean energy of the middle 80% of its filled states, over all its element's atoms, and its marks are the means around their 10% and 90% points. Its count includes its share of the bonds, so a formally empty shell has one too.", "What a shell has below the lowest energy that is counted, as in the 2s bands of N, O and F, is left out, so its count can be short.", "Energies are from the Fermi level, and states are counted down to −12 eV, or −17 for Ga 4s. A shell may have gaps between its marks, so its centre is a mean and needn't be a level. Weight in a distant band can pull a mark far out, and the centre too.", "Densities of states are of both spins, and are converged to about 5%, except beside narrow peaks and in dips. Those at the Fermi level are averaged over about 0.1 eV, so beside a steep edge they take in its tail.", "The rest of the states lies in shells that aren't named, such as most elements' outer s, or in no orbital, as between the atoms. Most metals' empty p shells aren't projected on, so their neighbours' counts and shares take in part of that weight."], "caution": "The crystal's structure or ground state is in some doubt; see the notes after the results.", "structure": {"cell": {"a": 4.092}, "sites": [["Ti", "3c", 0, 0.5, 0.5], ["Ga", "1a", 0, 0, 0], ["N", "1b", 0.5, 0.5, 0.5]], "relaxed_in": "r²SCAN", "starting_structure": "a calculated one from the Open Quantum Materials Database"}, "values": {"filled_shells": {"Ti 3d": {"electrons_per_atom": 2.8, "centre_eV": -2.29, "lower_mark_eV": -6.3, "upper_mark_eV": -0.3}, "Ga 4s": {"electrons_per_atom": 1.2, "centre_eV": -7.49, "lower_mark_eV": -8.4, "upper_mark_eV": -5.6}, "Ga 4p": {"electrons_per_atom": 2.7, "centre_eV": -2.89, "lower_mark_eV": -5.0, "upper_mark_eV": -2.2}, "N 2p": {"electrons_per_atom": 4.1, "centre_eV": -5.78, "lower_mark_eV": -7.1, "upper_mark_eV": -4.5}}, "states_at_the_fermi_level_per_eV_per_atom": 0.82, "mean_states_per_eV_per_atom_in_ranges_from_the_fermi_level": {"−1.5 to 0 eV": 0.49, "−0.3 to 0 eV": 0.64, "0 to 0.3 eV": 1.59, "0 to 1.5 eV": 0.96}, "shares_at_the_fermi_level_percent": {"Ti 3d": 91, "N 2p": 2, "Ga 4p": 2, "the rest": 5}, "states_at_the_fermi_level_per_eV_per_atom_of_its_element": {"Ti 3d": 1.25, "Ga 4s": 0.004, "Ga 4p": 0.083, "N 2p": 0.085}}, "ground_state": {"method": "r²SCAN", "program": "our DFT code", "energy_above_hull_meV_per_atom": 111, "magnetic_order": "none"}, "notes_on_the_results": {"notes": ["Within 1.5 eV of the Fermi level the density of states, per eV and atom and averaged over about 0.1 eV, is highest (2.07) at +0.25 eV. It stays above half of that from +0.08 to +0.47 eV. Within 1.5 eV of the Fermi level it is lowest (0.29) at the lower end of that range.", "The remaining notes are on the crystal's structure and ground state.", "The crystal lies 111 meV per atom above another structure of this formula, one from OQMD in space group Cmcm."]}, "run_times": {"this_property": ["Our DFT code, r²SCAN single point with density of states (5 atoms, 9×9×9 k-mesh, 16×16×16 k-mesh for the density of states): 9 s on 4 vCPUs (AMD EPYC)."]}}